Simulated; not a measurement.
{"material": "amorphous SiO₂/largely crystalline HfO₂ with an oxide layer of 75% Mo and 25% Pa", "family": "dipole layers between amorphous silica and largely crystalline hafnia", "design": {"dopant": "Pa", "codopant": "Mo", "share": 75}, "added_cations_1e14_per_cm2": {"Mo": 5.44, "Pa": 1.81}, "method": "Learned potentials made this structure. NEP89 quenched the two films, and PET-MAD relaxed them, and then, with every mass set to 25 u, melted the middle of the stack at 5000 K, held it at 3200 K for 4.5 ps, cooled it to 1400 K in 9 ps and then to 100 K, and relaxed it. r²SCAN at 500 eV (PAW, Γ point, dipole correction) then relaxed it for up to 12 steps, towards 0.12 eV/Å. Atoms tagged 0 stayed where the potentials put them, and those tagged 2 moved as one body. The undoped stacks' and crystalline oxides' values were calculated beforehand in the DFT code, with the same PAW files. A threshold shift is the vacuum step of a blank, which is the same stack with a layer of HfO₂, less this stack's.", "check_against_measurements": "This method missed its check: for six elements, differences between mean shifts were 0.32 V off, where 0.25 was allowed and predicting no change gives 0.44. That supports a large change's direction, and not its size. The other quantities are unchecked. No measured shift was compared for Mo. No measured shift was compared for Pa.", "limits": "There is no silicon channel, gate metal or fixed charge, and the layer was put at the interface by hand. The potentials have no explicit long-range electrostatics. PET-MAD's energies favour large dipoles more than r²SCAN's do, so it probably exaggerates differences between layers. The slab's free faces can set its gap. The melt's height is fixed by an assumed volume for each oxide, which the added thickness mostly repeats.", "note": "This is one small glass. Its step scatters from glass to glass by 0.6 to 1.2 V, depending on the layer, so only the mean of many is a prediction. A state's shares are as the DFT code divides it among the atoms, and another division would give other shares.", "zero_of_the_shifts": "The blank only adds HfO₂ to HfO₂, which should shift nothing, yet its vacuum step lies 0.26 ± 0.05 V from that of the stack with no layer, for an unknown cause. So the zero of these shifts is unsure by about that much, and those from the blank were mostly more negative than the measured ones. This layer's mean shift is negative from the blank and positive from the stack with no layer, so the calculation doesn't show which way it moves a threshold.", "threshold_shift_of_all_cells_V": {"mean": -0.238, "standard_error": 0.08, "cells": 124, "mean_from_the_stack_with_no_layer": 0.026}, "r2SCAN": {"vacuum_step_hafnia_less_silica_eV": -0.388, "slab_gap_eV": 1.996, "highest_filled_state_shares": {"Si": 0.0, "O": 0.95, "Hf": 0.05, "Pa": 0.0, "Mo": 0.0}, "lowest_empty_state_shares": {"Si": 0.0, "O": 0.3, "Hf": 0.01, "Pa": 0.27, "Mo": 0.42}, "threshold_shift_V": -1.396, "largest_force_left_eV_per_angstrom": 0.579, "dopants": {"Mo": {"effective_coordination_number": 3.84, "oxygen_bond_angstrom": 1.773, "share_of_its_oxygens_on_Si": 0.09, "share_of_its_oxygens_on_Hf": 0.3}, "Pa": {"effective_coordination_number": 5.9, "oxygen_bond_angstrom": 2.189, "share_of_its_oxygens_on_Si": 0.5, "share_of_its_oxygens_on_Hf": 0.0}}, "Si_O_Si_bridges": 44, "oxygens_on_one_Si": 8, "O_O_bonds": 0}, "structure_from_the_learned_potentials": {"cell_angstrom": [10.5, 10.5, 31.0], "elements": "Si Si Si O O Si O Si O O O O O Si O Si O Si O O O Si O O Si O O O O O Si Si Si O Si Si O Si O O O O Si O Si O O O O O Si Si O O O Si Si O O O Si O O Si O O O O O O O O O O Hf O Hf Hf Hf O O Hf O O O O O O Hf Hf O Hf Hf O O Hf Hf O O Hf Hf Hf O O O Hf O Hf O Hf Hf O O O O O Hf O O Hf O O O O O O O O O O Hf O O O O O Hf O O Hf O O O Hf Pa O O O O O O O O O Mo O O Mo Mo Mo O O O Pa O O Mo Mo O O O O O O O", "tags": "0111111110000101010111011111001000110011111001111100000000010000100101112111222211211221122121221212212121112212111211221111212112112221212222211111111111111111111111111111111", "positions_angstrom": [[6.223, 4.49, 6.768], [5.382, 4.225, 9.566], [6.956, 2.332, 11.328], [3.978, 2.381, 12.714], [6.23, 6.187, 14.018], [2.483, 4.81, 10.381], [1.149, 4.889, 9.466], [9.304, 3.897, 11.824], [9.531, 5.506, 12.066], [4.187, 0.811, 6.118], [7.568, 8.087, 6.219], [6.368, 3.982, 8.296], [7.666, 4.291, 6.02], [3.612, 7.581, 11.524], [9.73, 7.758, 7.7], [4.665, 1.036, 12.212], [4.166, 2.169, 8.312], [7.74, 9.457, 12.625], [9.373, 4.705, 7.955], [8.826, 0.087, 12.998], [4.154, 10.308, 13.082], [3.2, 9.226, 13.815], [4.89, 8.663, 6.573], [10.06, 2.808, 12.742], [9.169, 7.036, 11.62], [5.914, 5.605, 10.157], [7.922, 7.046, 10.59], [7.087, 9.61, 11.12], [3.679, 10.112, 8.411], [10.27, 10.38, 7.428], [7.382, 10.46, 9.703], [9.988, 9.17, 8.442], [6.169, 7.696, 7.028], [6.127, 0.39, 8.593], [6.362, 7.137, 10.114], [2.768, 3.364, 13.049], [9.416, 6.224, 5.671], [9.2, 7.764, 6.166], [9.626, 3.506, 10.288], [2.12, 3.788, 11.615], [2.616, 8.741, 11.005], [0.011, 7.814, 11.125], [1.068, 9.021, 10.692], [8.571, 9.499, 9.119], [10.389, 3.931, 8.967], [5.134, 7.8, 10.993], [7.828, 1.417, 10.291], [5.708, 3.003, 10.551], [2.927, 6.199, 11.074], [6.723, 9.204, 13.868], [9.216, 4.729, 6.324], [3.746, 9.859, 6.791], [6.428, 7.874, 8.652], [5.076, 3.48, 6.163], [2.205, 9.547, 6.25], [0.645, 10.102, 6.095], [0.906, 2.618, 6.425], [0.977, 9.071, 9.062], [0.717, 1.18, 5.623], [3.762, 4.383, 9.473], [3.995, 2.358, 6.691], [5.842, 6.102, 6.73], [2.51, 2.918, 6.299], [4.596, 0.791, 9.074], [4.341, 0.737, 10.65], [0.59, 2.769, 8.045], [10.373, 3.712, 5.748], [0.647, 10.443, 11.359], [10.183, 8.895, 5.4], [3.531, 7.767, 13.152], [6.258, 1.318, 12.393], [3.371, 4.708, 13.735], [9.775, 4.722, 23.778], [6.283, 0.868, 20.053], [8.165, 4.801, 20.122], [1.049, 3.407, 21.824], [1.026, 0.586, 24.071], [6.275, 8.495, 25.168], [2.771, 3.248, 25.17], [6.275, 9.969, 23.779], [4.35, 6.348, 16.001], [9.808, 2.262, 21.482], [6.275, 1.996, 23.586], [1.02, 0.833, 21.915], [2.763, 8.925, 19.915], [4.523, 1.952, 25.543], [1.025, 1.957, 25.543], [2.722, 0.887, 19.995], [6.254, 2.34, 21.441], [9.775, 3.25, 25.171], [2.776, 9.972, 23.785], [9.735, 7.525, 21.439], [6.272, 3.247, 25.17], [8.003, 6.087, 21.926], [1.025, 7.205, 25.544], [9.778, 8.499, 25.172], [1.009, 10.066, 20.206], [2.775, 1.999, 23.585], [4.479, 0.868, 21.922], [4.525, 0.585, 24.07], [4.523, 5.833, 24.064], [4.428, 10.189, 20.228], [6.278, 7.245, 23.581], [4.643, 6.086, 21.783], [8.021, 1.952, 25.542], [8.108, 10.247, 20.197], [4.62, 8.633, 21.598], [2.735, 2.239, 21.466], [8.026, 7.202, 25.537], [1.024, 5.838, 24.068], [6.354, 7.499, 21.476], [1.021, 4.399, 25.597], [5.913, 8.621, 16.804], [0.994, 6.124, 21.982], [8.441, 0.105, 17.918], [4.523, 4.393, 25.592], [1.006, 4.86, 20.384], [5.534, 3.909, 15.556], [9.781, 2.001, 23.587], [2.776, 8.497, 25.17], [1.665, 9.76, 13.802], [0.345, 5.882, 17.45], [1.792, 2.516, 14.047], [8.071, 0.875, 21.919], [8.023, 4.394, 25.593], [8.027, 3.371, 21.609], [9.777, 9.971, 23.784], [7.923, 8.724, 21.625], [7.01, 6.561, 19.72], [6.274, 4.719, 23.778], [2.771, 7.557, 21.436], [2.983, 1.234, 16.095], [4.526, 7.2, 25.537], [2.774, 7.248, 23.584], [9.786, 7.251, 23.584], [9.719, 8.922, 19.929], [8.024, 5.834, 24.066], [9.837, 6.122, 20.029], [2.772, 4.721, 23.782], [8.025, 0.583, 24.071], [4.527, 9.642, 25.595], [8.024, 9.643, 25.596], [1.027, 9.647, 25.6], [4.335, 4.812, 20.206], [7.356, 7.636, 15.179], [1.004, 8.629, 21.679], [10.356, 0.903, 15.615], [4.42, 10.428, 18.129], [3.698, 9.14, 15.366], [8.896, 6.016, 15.293], [2.647, 6.131, 20.059], [1.127, 2.226, 17.855], [9.802, 0.903, 20.012], [0.668, 9.873, 17.908], [9.796, 10.198, 16.886], [7.734, 3.548, 12.022], [9.197, 8.774, 15.964], [6.06, 7.435, 18.228], [4.346, 0.065, 16.393], [1.648, 2.665, 16.31], [9.887, 3.641, 19.955], [6.206, 3.959, 19.931], [8.562, 7.98, 12.833], [0.284, 0.865, 13.278], [7.254, 6.593, 17.162], [2.706, 3.659, 19.888], [4.83, 5.247, 14.808], [9.616, 5.024, 16.658], [5.738, 0.793, 15.802], [2.687, 3.97, 16.554], [6.185, 8.832, 19.532], [8.499, 4.485, 17.914], [4.472, 3.375, 21.679], [4.708, 6.405, 18.577], [10.488, 3.631, 15.85]]}, "structure_after_r2SCAN": {"cell_angstrom": [10.5, 10.5, 31.0], "elements": "Si Si Si O O Si O Si O O O O O Si O Si O Si O O O Si O O Si O O O O O Si Si Si O Si Si O Si O O O O Si O Si O O O O O Si Si O O O Si Si O O O Si O O Si O O O O O O O O O O Hf O Hf Hf Hf O O Hf O O O O O O Hf Hf O Hf Hf O O Hf Hf O O Hf Hf Hf O O O Hf O Hf O Hf Hf O O O O O Hf O O Hf O O O O O O O O O O Hf O O O O O Hf O O Hf O O O Hf Pa O O O O O O O O O Mo O O Mo Mo Mo O O O Pa O O Mo Mo O O O O O O O", "tags": "0111111110000101010111011111001000110011111001111100000000010000100101112111222211211221122121221212212121112212111211221111212112112221212222211111111111111111111111111111111", "positions_angstrom": [[6.223, 4.49, 6.768], [5.388, 4.249, 9.566], [6.962, 2.358, 11.313], [3.98, 2.353, 12.766], [5.86, 6.525, 14.614], [2.504, 4.824, 10.383], [1.153, 4.872, 9.486], [9.301, 3.938, 11.806], [9.534, 5.543, 12.04], [4.187, 0.811, 6.118], [7.568, 8.087, 6.219], [6.368, 3.982, 8.296], [7.666, 4.291, 6.02], [3.612, 7.598, 11.539], [9.73, 7.758, 7.7], [4.688, 1.044, 12.212], [4.166, 2.169, 8.312], [7.758, 9.518, 12.591], [9.373, 4.705, 7.955], [8.896, 0.12, 12.902], [4.211, 10.272, 13.032], [3.219, 9.265, 13.816], [4.89, 8.663, 6.573], [10.106, 2.869, 12.698], [9.171, 7.077, 11.616], [5.936, 5.619, 10.163], [7.931, 7.078, 10.579], [7.085, 9.641, 11.098], [3.679, 10.112, 8.411], [10.27, 10.38, 7.428], [7.386, 10.481, 9.687], [9.988, 9.17, 8.442], [6.169, 7.696, 7.028], [6.127, 0.39, 8.593], [6.366, 7.154, 10.12], [2.827, 3.41, 13.087], [9.416, 6.224, 5.671], [9.2, 7.764, 6.166], [9.596, 3.521, 10.27], [2.204, 3.813, 11.632], [2.634, 8.759, 10.985], [0.017, 7.862, 11.145], [1.088, 9.045, 10.683], [8.571, 9.499, 9.119], [10.389, 3.931, 8.967], [5.147, 7.803, 11.025], [7.829, 1.447, 10.265], [5.708, 3.036, 10.56], [2.933, 6.224, 11.06], [6.771, 9.328, 13.848], [9.216, 4.729, 6.324], [3.746, 9.859, 6.791], [6.428, 7.874, 8.652], [5.076, 3.48, 6.163], [2.205, 9.547, 6.25], [0.645, 10.102, 6.095], [0.906, 2.618, 6.425], [0.977, 9.071, 9.062], [0.717, 1.18, 5.623], [3.774, 4.416, 9.448], [3.995, 2.358, 6.691], [5.842, 6.102, 6.73], [2.51, 2.918, 6.299], [4.596, 0.791, 9.074], [4.342, 0.77, 10.648], [0.59, 2.769, 8.045], [10.373, 3.712, 5.748], [0.681, 10.488, 11.313], [10.183, 8.895, 5.4], [3.486, 7.787, 13.164], [6.279, 1.34, 12.377], [3.439, 4.705, 13.817], [9.998, 5.049, 23.755], [6.5, 1.148, 20.015], [8.375, 5.087, 20.132], [1.271, 3.726, 21.798], [1.249, 0.914, 24.048], [6.498, 8.822, 25.145], [2.994, 3.576, 25.147], [6.498, 10.296, 23.756], [3.425, 6.594, 16.095], [10.029, 2.574, 21.459], [6.498, 2.324, 23.562], [1.242, 1.15, 21.884], [2.967, 9.228, 19.892], [4.746, 2.279, 25.52], [1.248, 2.284, 25.52], [2.936, 1.196, 19.952], [6.464, 2.639, 21.415], [9.998, 3.578, 25.148], [2.999, 10.299, 23.762], [9.952, 7.822, 21.416], [6.495, 3.574, 25.147], [8.241, 6.405, 21.915], [1.248, 7.532, 25.521], [10.001, 8.826, 25.149], [1.223, 10.362, 20.214], [2.998, 2.326, 23.562], [4.7, 1.19, 21.88], [4.748, 0.912, 24.047], [4.746, 6.16, 24.041], [4.628, 10.506, 20.186], [6.501, 7.572, 23.558], [4.857, 6.402, 21.75], [8.244, 2.279, 25.519], [8.336, 10.563, 20.184], [4.845, 8.959, 21.553], [2.953, 2.553, 21.437], [8.249, 7.529, 25.514], [1.247, 6.165, 24.045], [6.554, 7.795, 21.497], [1.244, 4.726, 25.574], [5.986, 8.687, 16.685], [1.22, 6.449, 21.943], [8.64, 0.272, 17.882], [4.746, 4.72, 25.568], [1.231, 5.168, 20.362], [5.079, 4.432, 16.329], [10.004, 2.328, 23.564], [2.999, 8.824, 25.147], [1.702, 9.848, 13.735], [0.241, 6.115, 17.198], [1.772, 2.593, 14.032], [8.289, 1.192, 21.889], [8.246, 4.722, 25.57], [8.25, 3.678, 21.606], [10.0, 10.299, 23.761], [8.113, 9.03, 21.56], [7.172, 6.814, 19.754], [6.497, 5.046, 23.755], [2.993, 7.859, 21.408], [2.921, 1.37, 16.087], [4.749, 7.527, 25.514], [2.997, 7.576, 23.56], [10.009, 7.578, 23.561], [9.946, 9.226, 19.921], [8.247, 6.161, 24.043], [10.049, 6.428, 19.992], [2.995, 5.048, 23.759], [8.248, 0.91, 24.048], [4.75, 9.969, 25.572], [8.247, 9.971, 25.573], [1.25, 9.974, 25.577], [4.559, 5.102, 20.172], [7.423, 7.808, 15.207], [1.226, 8.944, 21.668], [10.47, 1.028, 15.484], [4.596, 10.646, 18.051], [3.682, 9.269, 15.372], [8.704, 6.026, 15.141], [2.882, 6.438, 20.021], [0.983, 2.207, 17.784], [10.018, 1.206, 19.985], [0.823, 9.936, 17.775], [9.949, 10.328, 16.82], [7.743, 3.562, 12.029], [9.303, 8.966, 15.844], [6.312, 7.704, 18.248], [4.319, 0.251, 16.331], [1.472, 2.725, 16.251], [10.11, 3.947, 19.924], [6.424, 4.222, 19.938], [8.538, 8.014, 12.818], [0.327, 0.932, 13.208], [7.719, 7.058, 17.273], [2.923, 3.957, 19.849], [4.395, 5.528, 15.229], [9.49, 5.172, 16.58], [5.645, 0.984, 15.602], [2.444, 4.07, 16.532], [6.346, 9.116, 19.442], [8.495, 4.666, 17.944], [4.678, 3.696, 21.659], [5.0, 6.588, 18.429], [10.326, 3.722, 15.834]]}, "run_times": ["melt and quench of 2 cells with the learned potential PET-MAD, 64 runs (175 atoms): 2,319 to 5,600 s each on 4 vCPUs (AMD EPYC, Intel Xeon).", "r²SCAN relaxation, 127 runs (175 atoms): 278 to 2,631 s each on 16 vCPUs (AMD EPYC, Intel Xeon).", "HSE06 single point, 4 runs (175 atoms): 526 to 1,227 s each on 16 vCPUs (AMD EPYC, Intel Xeon)."]}